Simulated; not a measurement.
{"formula": "LiAcNH", "space_group": "P4/nmm", "property": "band gap", "method": {"name": "HSE06, without phonons or spin–orbit coupling, but for the values that name the coupling", "program": "dft", "known_error": "In our tests on 150 semiconductors to which it gave 1 to 4 eV, HSE06 missed the measured gap by 0.3 eV on average, and was up to about 1 eV too narrow in ionic ones."}, "notes": ["The change that spin–orbit coupling makes to the gap is from HSE06 made self-consistent with it.", "In our tests on 16 gaps under 4 eV, HSE06 with the coupling was 0.2 eV narrower than measured on average, and it can be 1 eV narrower in an ionic crystal."], "structure": {"origin_choice": 2, "cell": {"a": 3.859, "c": 7.743}, "sites": [["Li", "2c", 0.25, 0.25, 0.0931], ["Ac", "2c", 0.25, 0.25, 0.6743], ["N", "2c", 0.25, 0.25, 0.3552], ["H", "2a", 0.75, 0.25, 0]], "relaxed_in": "r²SCAN", "starting_structure": "a calculated one from the Alexandria database"}, "values": {"band_gap_eV": 1.34, "gap_type": "indirect", "valence_top_at": "A", "conduction_bottom_at": "Z", "least_direct_gap_eV": 1.85, "least_direct_gap_at": "Z", "band_gap_with_spin_orbit_eV": 1.2, "least_direct_gap_with_spin_orbit_eV": 1.6}, "ground_state": {"method": "r²SCAN", "program": "dft", "energy_above_hull_meV_per_atom": 0, "band_gap_eV": 0.84, "band_gap_with_spin_orbit_eV": 0.7, "magnetic_order": "none"}, "run_times": {"this_property": ["HSE06 single point with band energies, 2 runs (8 atoms): 11 s (128 k-points, bands at 1 k-point) and 12 s (75 k-points, bands at 3 k-points) on 16 vCPUs (Intel Xeon).", "HSE06+SOC single point with band energies (8 atoms, 75 k-points, bands at 3 k-points): 9.2 min on 32 vCPUs (Intel Xeon).", "Together these used 5.0 vCPU-hours."]}}